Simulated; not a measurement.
{"formula": "Ti9O2N4", "space_group": "P-3c1", "property": "optical response and colour of a metal", "method": {"name": "r²SCAN", "program": "dft", "known_error": "In our tests on 21 metals, its reflectance near 633 nm missed the measured one by 4 percentage points in the median, but by 19 to 28 in copper, TiN and AuAl₂, and in an earlier test by 38 in VN."}, "notes": ["The spectrum is that of independent particles, without local fields or spin–orbit coupling. The free electrons' damping isn't calculated, but taken as 0.1 eV. The transitions between bands are smeared by 0.1 eV, and their lifetimes, which would smooth peaks and dips, are left out.", "A reflectance is a flat surface's at normal incidence, and the colour is that of its mirror reflection in daylight. They and ε are means over polarisations. The film is free-standing and has that mean ε, and the sunlight is AM1.5G. The sphere is far smaller than the wavelength, and a value for a range is a mean over photon energy. The dip is the lowest clear local minimum from 390 to 750 nm, and its place is only rough.", "The lowest plasmon is taken as the first energy at which ε₁ rises through zero with an ε₂ under 2, or under 5 if that zero is sharp. The strongest peak of energy loss can lie far higher. Over 8 eV ε₁ often grazes zero, so the plasmon can be many eV wide, and another zero could have counted. Its energy hasn't been tested against measurement."], "values": {"unscreened_plasma_energy_of_free_electrons_eV": 2.81, "least_unscreened_plasma_energy_over_polarisations_eV": 2.71, "polarisation_of_plasmon_and_onset": "none, as they are those of the mean ε", "lowest_plasmon_eV": 13.74, "interband_onset_eV": null, "reflectance_percent": {"450 nm": 47, "550 nm": 49, "633 nm": 49, "650 nm": 49}, "permittivity_at_633_nm": {"ε1": 2.6, "ε2": 18}, "dip_in_reflectance": {"wavelength_nm": 470, "reflectance_percent": 46}, "interband_ε2": {"0.5 eV": 42, "0.75 eV": 37, "1 eV": 34, "1.25 eV": 31, "1.5 eV": 25, "2 eV": 18, "3 eV": 16, "5 eV": 7.0}, "colour_CIELAB": {"L*": 75, "a*": 0, "b*": 2, "C*": 2}, "sunlight_absorbed_by_an_opaque_piece_percent": 46, "daylight_through_a_10_nm_film_percent": 26, "width_of_hyperbolic_range_eV": 0.0, "absorption_of_a_small_sphere_in_water_um2_per_um3": {"400 to 700 nm": 14, "700 to 1350 nm": 5.3}, "mean_interband_ε2_from_800_to_2500_nm": 33}, "structure": {"cell": {"a": 5.17, "c": 14.412}, "sites": [["Ti", "6f", 0.3314, 0, 0.25], ["Ti", "12g", 0.0089, 0.3448, 0.5825], ["O", "4c", 0, 0, 0.1615], ["N", "4d", "1/3", "2/3", 0.1736], ["N", "4d", "1/3", "2/3", 0.4935]], "relaxed_in": "r²SCAN", "starting_structure": "a calculated one from the Alexandria database"}, "ground_state": {"method": "r²SCAN", "program": "dft", "energy_above_hull_meV_per_atom": 42, "magnetic_order": "none"}, "notes_on_the_results": {"notes": ["The free electrons' plasma energy is 2.81 eV (2.7 across c and 3.0 along c). The mean ε₁ first rises through zero at 0.59 eV, but with an ε₂ of 44 that is too damped to count as a plasmon. The lowest zero that is sharp, or has little loss, is the plasmon at 13.74 eV.", "The mean ε₂ of the transitions between bands is already over 1 at 0.3 eV, the lowest energy that is looked at, so no onset is given. A clear window, in which it stays under 1 just above the plasmon, is looked for only where the plasmon lies under 5 eV.", "At 633 nm, depending on the polarisation, it reflects 48% across c and 52% along c, a contrast of 5 points by the unrounded values.", "The absorption of a small sphere of it in water has no strong, clear peak between 0.5 and 5 eV, but rises to 72 μm² per μm³ by 5 eV. The sphere's plasmon needs ε₁ near −3.5 and a small ε₂.", "From 0.51 eV to 1.17 eV, ε₁ is negative for one polarisation and positive for another, and that is the widest of several such stretches. But to count as hyperbolic it has to be larger in size than ε₂ in both, and no such range is 0.05 eV wide. Within that stretch it comes nearest at 0.76 eV, where ε is 12 + 36i across c and −12 + 43i along c."]}, "run_times": {"this_property": ["r²SCAN single point with independent-particle optics (30 atoms, 225 k-points, 341 bands, k·p interpolation between the k-points): 4.4 min on 4 vCPUs (AMD EPYC 9R45)."]}}